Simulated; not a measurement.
{"series": "Ions by the loss of Br from OsBrₙ, in the gas", "what_changes": "the number of Br ligands, n", "about": "These values are gathered from the members' own records, and the series may have further members that aren't given here. A pair of members is compared in the methods that have both. The methods disagree on it if two put it in opposite orders, each by more than any stated margin, and it's otherwise too close to tell if one is within that margin. Signs are counted likewise. A percentage is null where the mean size is within the margin. Agreement between methods doesn't show that they're right.", "quantities": [{"quantity": "the threshold at 0 K of dissociative attachment, with the electron on what is lost, in eV", "methods_and_checks": ["A threshold is the least energy that an electron has to bring for the parts at rest, with no barrier or resonance calculated, and a negative one means that the step gives out energy. Single points in PySCF, in a triple-zeta basis with diffuse functions (quadruple zeta for CCSD(T)), on ωB97X-D3(BJ) structures, with a shared spin–orbit shift and, unless the value is vertical, zero-point energy. A member may never have been made. Each ion has the lowest form that any start reached. Other isomers weren't searched for, and may lie lower. Thresholds of attachment aren't checked against measurements."], "members": [{"member": "e⁻ + OsBr → Os + Br⁻", "note": "The spin–orbit shift, which is only rough for a transition metal's ions, is 0.31 eV for this value.", "ωB97M-V": -0.34, "PBE0-D3(BJ)": -0.07, "r²SCAN-D4": 0.08, "B2GP-PLYP-D3(BJ)": -0.21, "CCSD(T)": -0.42}, {"member": "e⁻ + OsBr2 → OsBr + Br⁻", "note": "The spin–orbit shift, which is only rough for a transition metal's ions, is 0.47 eV for this value.", "ωB97M-V": 0.33, "PBE0-D3(BJ)": 0.32, "r²SCAN-D4": 0.1, "B2GP-PLYP-D3(BJ)": 0.32, "CCSD(T)": 0.3}, {"member": "e⁻ + OsBr3 → OsBr2 + Br⁻", "ωB97M-V": -0.9, "PBE0-D3(BJ)": -0.51, "r²SCAN-D4": -0.15, "B2GP-PLYP-D3(BJ)": -0.52, "CCSD(T)": -0.77}, {"member": "e⁻ + OsBr4 → OsBr3 + Br⁻", "note": "The methods disagree on the spin of OsBr4: the quintet is lower in PBE0-D3(BJ) and r²SCAN-D4, by up to 0.02 eV. The relaxed OsBr4 is taken as the singlet in every method.", "ωB97M-V": -0.86, "PBE0-D3(BJ)": -0.63, "r²SCAN-D4": -0.58, "B2GP-PLYP-D3(BJ)": -0.42, "CCSD(T)": -0.77}], "agreement": {"margin": 0.05, "all methods": {"on_each_member's_sign": {"agree": 3, "disagree": 1}, "on_each_pair's_order": {"agree": 4, "disagree": 1, "too_close_to_tell": 1}}, "PBE0-D3(BJ) against ωB97M-V": {"on_each_member's_sign": {"agree": 4, "disagree": 0}, "on_each_pair's_order": {"agree": 5, "disagree": 0, "too_close_to_tell": 1}, "mean_difference": 0.22, "mean_absolute_difference_as_percent_of_the_mean_size": 37.0, "mean_absolute_difference_in_changes_between_members_as_percent_of_their_mean_size": 29.5}, "r²SCAN-D4 against ωB97M-V": {"on_each_member's_sign": {"agree": 3, "disagree": 1}, "on_each_pair's_order": {"agree": 4, "disagree": 0, "too_close_to_tell": 2}, "mean_difference": 0.305, "mean_absolute_difference_as_percent_of_the_mean_size": 69.1, "mean_absolute_difference_in_changes_between_members_as_percent_of_their_mean_size": 73.2}, "B2GP-PLYP-D3(BJ) against ωB97M-V": {"on_each_member's_sign": {"agree": 4, "disagree": 0}, "on_each_pair's_order": {"agree": 5, "disagree": 0, "too_close_to_tell": 1}, "mean_difference": 0.235, "mean_absolute_difference_as_percent_of_the_mean_size": 39.5, "mean_absolute_difference_in_changes_between_members_as_percent_of_their_mean_size": 38.0}, "CCSD(T) against ωB97M-V": {"on_each_member's_sign": {"agree": 4, "disagree": 0}, "on_each_pair's_order": {"agree": 5, "disagree": 0, "too_close_to_tell": 1}, "mean_difference": 0.0275, "mean_absolute_difference_as_percent_of_the_mean_size": 13.6, "mean_absolute_difference_in_changes_between_members_as_percent_of_their_mean_size": 17.8}}}, {"quantity": "the threshold at 0 K of dissociative ionisation, in eV", "methods_and_checks": ["A threshold is the least energy that an electron has to bring for the parts at rest, with no barrier or resonance calculated, and a negative one means that the step gives out energy. Single points in PySCF, in a triple-zeta basis with diffuse functions (quadruple zeta for CCSD(T)), on ωB97X-D3(BJ) structures, with a shared spin–orbit shift and, unless the value is vertical, zero-point energy. A member may never have been made. Each ion has the lowest form that any start reached. Other isomers weren't searched for, and may lie lower. The check that follows covers only the members that are marked as within it. On 16 measured thresholds of dissociative ionisation (of halomethanes, three hydrides and three carbonyls), ωB97M-V is off by a mean of 0.25 eV (2.1%), which passes the limit of 3% that was set beforehand, as do its trends."], "members": [{"member": "e⁻ + OsBr → Os⁺ + Br + 2 e⁻", "note": "The spin–orbit shift, which is only rough for a transition metal's ions, is 0.18 eV for this value.", "ωB97M-V": 11.43, "PBE0-D3(BJ)": 11.37, "r²SCAN-D4": 11.64, "B2GP-PLYP-D3(BJ)": 11.42, "CCSD(T)": 11.17}, {"member": "e⁻ + OsBr2 → OsBr⁺ + Br + 2 e⁻", "note": "The spin–orbit shift, which is only rough for a transition metal's ions, is 0.32 eV for this value.", "ωB97M-V": 12.03, "PBE0-D3(BJ)": 11.9, "r²SCAN-D4": 11.87, "B2GP-PLYP-D3(BJ)": 11.98, "CCSD(T)": 11.98}, {"member": "e⁻ + OsBr3 → OsBr2⁺ + Br + 2 e⁻", "ωB97M-V": 11.6, "PBE0-D3(BJ)": 11.54, "r²SCAN-D4": 11.69, "B2GP-PLYP-D3(BJ)": 11.69, "CCSD(T)": 11.5}, {"member": "e⁻ + OsBr4 → OsBr3⁺ + Br + 2 e⁻", "note": "The methods disagree on the spin of OsBr4: the quintet is lower in PBE0-D3(BJ) and r²SCAN-D4, by up to 0.02 eV. The relaxed OsBr4 is taken as the singlet in every method.", "ωB97M-V": 10.97, "PBE0-D3(BJ)": 11.01, "r²SCAN-D4": 10.95, "B2GP-PLYP-D3(BJ)": 11.03, "CCSD(T)": 10.93}], "agreement": {"margin": 0.05, "all methods": {"on_each_member's_sign": {"agree": 4, "disagree": 0}, "on_each_pair's_order": {"agree": 5, "disagree": 0, "too_close_to_tell": 1}}, "PBE0-D3(BJ) against ωB97M-V": {"on_each_member's_sign": {"agree": 4, "disagree": 0}, "on_each_pair's_order": {"agree": 6, "disagree": 0}, "mean_difference": -0.0525, "mean_absolute_difference_as_percent_of_the_mean_size": 0.6, "mean_absolute_difference_in_changes_between_members_as_percent_of_their_mean_size": 15.2}, "r²SCAN-D4 against ωB97M-V": {"on_each_member's_sign": {"agree": 4, "disagree": 0}, "on_each_pair's_order": {"agree": 5, "disagree": 0, "too_close_to_tell": 1}, "mean_difference": 0.03, "mean_absolute_difference_as_percent_of_the_mean_size": 1.0, "mean_absolute_difference_in_changes_between_members_as_percent_of_their_mean_size": 36.4}, "B2GP-PLYP-D3(BJ) against ωB97M-V": {"on_each_member's_sign": {"agree": 4, "disagree": 0}, "on_each_pair's_order": {"agree": 6, "disagree": 0}, "mean_difference": 0.0225, "mean_absolute_difference_as_percent_of_the_mean_size": 0.5, "mean_absolute_difference_in_changes_between_members_as_percent_of_their_mean_size": 14.6}, "CCSD(T) against ωB97M-V": {"on_each_member's_sign": {"agree": 4, "disagree": 0}, "on_each_pair's_order": {"agree": 6, "disagree": 0}, "mean_difference": -0.112, "mean_absolute_difference_as_percent_of_the_mean_size": 1.0, "mean_absolute_difference_in_changes_between_members_as_percent_of_their_mean_size": 21.2}}}, {"quantity": "the threshold at 0 K of dissociative attachment, with the electron on what remains, in eV", "methods_and_checks": ["A threshold is the least energy that an electron has to bring for the parts at rest, with no barrier or resonance calculated, and a negative one means that the step gives out energy. Single points in PySCF, in a triple-zeta basis with diffuse functions (quadruple zeta for CCSD(T)), on ωB97X-D3(BJ) structures, with a shared spin–orbit shift and, unless the value is vertical, zero-point energy. A member may never have been made. Each ion has the lowest form that any start reached. Other isomers weren't searched for, and may lie lower. Thresholds of attachment aren't checked against measurements."], "members": [{"member": "e⁻ + OsBr → Os⁻ + Br", "note": "The spin–orbit shift, which is only rough for a transition metal's ions, is 0.11 eV for this value.", "ωB97M-V": 2.14, "PBE0-D3(BJ)": 2.16, "r²SCAN-D4": 2.24, "B2GP-PLYP-D3(BJ)": 2.13, "CCSD(T)": 1.92}, {"member": "e⁻ + OsBr2 → OsBr⁻ + Br", "note": "The spin–orbit shift, which is only rough for a transition metal's ions, is 0.32 eV for this value.", "ωB97M-V": 1.78, "PBE0-D3(BJ)": 1.78, "r²SCAN-D4": 1.59, "B2GP-PLYP-D3(BJ)": 1.74, "CCSD(T)": 1.59}, {"member": "e⁻ + OsBr3 → OsBr2⁻ + Br", "ωB97M-V": -0.46, "PBE0-D3(BJ)": -0.03, "r²SCAN-D4": 0.19, "B2GP-PLYP-D3(BJ)": -0.14, "CCSD(T)": -0.36}, {"member": "e⁻ + OsBr4 → OsBr3⁻ + Br", "note": "The methods disagree on the spin of OsBr4: the quintet is lower in PBE0-D3(BJ) and r²SCAN-D4, by up to 0.02 eV. The relaxed OsBr4 is taken as the singlet in every method. CCSD(T) is unsure, since its triples move it by 0.60 eV for this value.", "ωB97M-V": -0.88, "PBE0-D3(BJ)": -0.36, "r²SCAN-D4": -0.07, "B2GP-PLYP-D3(BJ)": -0.16, "CCSD(T)": -0.69}], "agreement": {"margin": 0.05, "all methods": {"on_each_member's_sign": {"agree": 3, "disagree": 1}, "on_each_pair's_order": {"agree": 5, "disagree": 0, "too_close_to_tell": 1}}, "PBE0-D3(BJ) against ωB97M-V": {"on_each_member's_sign": {"agree": 3, "disagree": 0, "too_close_to_tell": 1}, "on_each_pair's_order": {"agree": 6, "disagree": 0}, "mean_difference": 0.243, "mean_absolute_difference_as_percent_of_the_mean_size": 18.4, "mean_absolute_difference_in_changes_between_members_as_percent_of_their_mean_size": 17.4}, "r²SCAN-D4 against ωB97M-V": {"on_each_member's_sign": {"agree": 3, "disagree": 1}, "on_each_pair's_order": {"agree": 6, "disagree": 0}, "mean_difference": 0.343, "mean_absolute_difference_as_percent_of_the_mean_size": 33.3, "mean_absolute_difference_in_changes_between_members_as_percent_of_their_mean_size": 31.4}, "B2GP-PLYP-D3(BJ) against ωB97M-V": {"on_each_member's_sign": {"agree": 4, "disagree": 0}, "on_each_pair's_order": {"agree": 5, "disagree": 0, "too_close_to_tell": 1}, "mean_difference": 0.247, "mean_absolute_difference_as_percent_of_the_mean_size": 20.7, "mean_absolute_difference_in_changes_between_members_as_percent_of_their_mean_size": 23.1}, "CCSD(T) against ωB97M-V": {"on_each_member's_sign": {"agree": 4, "disagree": 0}, "on_each_pair's_order": {"agree": 6, "disagree": 0}, "mean_difference": -0.03, "mean_absolute_difference_as_percent_of_the_mean_size": 13.3, "mean_absolute_difference_in_changes_between_members_as_percent_of_their_mean_size": 13.5}}}]}